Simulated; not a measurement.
{"formula": "MnPd12Au5", "space_group": "C2/m", "property": "relaxed structure and formation energy", "method": {"name": "r²SCAN", "program": "dft", "known_error": "On magnetic metals in our tests, it missed measured formation enthalpies by 0.08 eV per atom and volumes by 2% on average. Its competing phases and elements may have used any of our builds. Put on one zero, their energies agreed within 0.13 meV per atom in nine of ten, but about one magnetic run in fifty ended in another state."}, "notes": ["A learned potential took the relaxation's first steps, and DFT finished it. No distortion of lower symmetry was looked for, except any that an order of spins or orbitals brings, so the crystal may be unstable against one.", "The values with spin–orbit coupling rest on a further run, with no atom moved and the spins started along c. All the others leave it out.", "The hull is built from a list of measured and predicted phases of these elements, in the same method. Most of those were relaxed by a learned potential and then loosely by DFT, which in a few left the potential's cell as it was.", "In our tests the cohesive energies of 22 transition metals missed by 0.4 eV per atom on average, and a compound carries its elements' errors in proportion.", "The states at the Fermi level are averaged over about 0.1 eV.", "A label such as Pd1 counts that element's sites, in the structure's order.", "The formation energy is relative to antiferromagnetic δ-Mn (lower in r²SCAN than its usual form), fcc Pd (ferromagnetic in r²SCAN, unlike the real metal; the moments lower that metal by about 10 meV per Pd atom) and fcc Au.", "Our list of phases has no other structure of this formula, so none was compared.", "r²SCAN can give a metal moments that are too large, or that the real one lacks, and can choose the wrong order."], "values": {"formation_energy_eV_per_atom": -0.142, "energy_above_hull_meV_per_atom": 7, "cohesive_energy_eV_per_atom": 4.01, "band_gap_eV": 0.0, "states_at_fermi_level_per_eV_per_atom": 0.93, "unenhanced_sommerfeld_coefficient_mJ_per_K2_per_mol_of_atoms": 2.18, "density_g_per_cm3": 13.68, "volume_Å3_per_atom": 15.62, "magnetic_order": "ferromagnetic", "kind_of_order_is_decided_in_this_method": true, "net_moment_μB_per_formula_unit": 6.69, "formation_energy_with_spin_orbit_eV_per_atom": -0.15, "band_gap_with_spin_orbit_eV": 0.0, "states_at_fermi_level_with_spin_orbit_per_eV_per_atom": 0.94, "dimensions_of_bonding": 3, "is_polar": false, "nearest_neighbours_Å": {"Mn–Pd": 2.76, "Pd–Pd": 2.76, "Mn–Au": 2.77, "Pd–Au": 2.78}, "neighbours": {"Mn": "10 Pd (2 at 2.76, 4 at 2.77 and 4 at 2.80 Å) and 2 Au at 2.77 Å [cuboctahedron]", "Pd1 and Pd3": "7 Pd at 2.76 to 2.89 Å, 1 Mn at 2.76 to 2.77 Å and 4 Au at 2.78 to 2.83 Å [cuboctahedron]", "Pd2": "7 Pd at 2.77 to 2.81 Å, 3 Au (2 at 2.78 and 1 at 2.83 Å) and 2 Mn at 2.80 Å [cuboctahedron]", "Pd4": "7 Pd at 2.78 to 2.83 Å and 5 Au (1 at 2.79, 2 at 2.81 and 2 at 2.82 Å) [cuboctahedron]", "Au1 and Au3": "10 Pd at 2.81 to 2.83 Å and 2 Au at 2.82 to 2.84 Å [cuboctahedron]", "Au2": "1 Mn at 2.77 Å, 10 Pd (4 at 2.78, 2 at 2.79 and 4 at 2.82 Å) and 1 Au at 2.84 Å [cuboctahedron]"}, "lowest_mixture_of_other_formulas": [{"formula": "MnPd15Au4", "space_group": "P4/mmm", "share_of_atoms": 0.556, "formation_energy_eV_per_atom": -0.125, "structure_is_from": "Alexandria"}, {"formula": "PdAu", "space_group": "I4_1/amd", "share_of_atoms": 0.222, "formation_energy_eV_per_atom": -0.111, "structure_is_from": "our own calculations"}, {"formula": "MnPd5Au2", "space_group": "Pbam", "share_of_atoms": 0.222, "formation_energy_eV_per_atom": -0.249, "structure_is_by_analogy": true}], "energy_above_that_mixture_meV_per_atom": 7}, "structure": {"cell": {"a": 14.565, "b": 8.418, "c": 4.862, "beta": 109.38}, "sites": [["Mn", "2a", 0, 0, 0], ["Pd", "4g", 0, 0.3283, 0], ["Pd", "4h", 0, 0.1644, 0.5], ["Pd", "8j", 0.164, 0.1653, 0.9966], ["Pd", "8j", 0.1671, 0.3318, 0.5015], ["Au", "2d", 0, 0.5, 0.5], ["Au", "4i", 0.1646, 0, 0.4927], ["Au", "4i", 0.333, 0, 0.998]], "relaxed_in": "r²SCAN", "before_relaxation": {"source": "a guess, made by putting other elements into another crystal's structure, and relaxing or resizing it with learned potentials", "space_group": "C2/m", "cell": {"a": 14.567, "b": 8.437, "c": 4.863, "beta": 109.13}, "sites": [["Mn", "2a", 0, 0, 0], ["Pd", "4g", 0, 0.3285, 0], ["Pd", "4h", 0, 0.1656, 0.5], ["Pd", "8j", 0.164, 0.1657, 0.9974], ["Pd", "8j", 0.1672, 0.332, 0.5009], ["Au", "2d", 0, 0.5, 0.5], ["Au", "4i", 0.1636, 0, 0.4925], ["Au", "4i", 0.3325, 0, 0.998]]}}, "notes_on_the_results": {"notes": ["The relaxed crystal is itself among the listed phases, one built by analogy with a form of Pd₁₂AgAu₅."]}, "run_times": {"relaxation_and_ground_state": ["The learned potential PET-OMat, first guess at the structure, which DFT may not use (18 atoms): 11 s on 4 vCPUs (AMD EPYC).", "r²SCAN single point (18 atoms, 36 k-points, spin-polarised): 28 s on 4 vCPUs (Intel Xeon).", "r²SCAN single point, 12 runs (spin-polarised): from 17 s (18 atoms, 240 k-points, light settings) to 9.9 min (72 atoms, 192 k-points) on 16 vCPUs, summing to 28 min.", "r²SCAN relaxation, 4 runs (spin-polarised): from 53 s (18 atoms, 135 k-points, 6 steps) to 15 min (72 atoms, 192 k-points, 4 steps) on 16 vCPUs (Intel Xeon), summing to 30 min.", "r²SCAN single point, out of memory (72 atoms, 100 k-points, spin-polarised): 6 s on 32 vCPUs (Intel Xeon).", "r²SCAN single point (36 atoms, 240 k-points, spin-polarised): 24 min on 32 vCPUs (Intel Xeon).", "r²SCAN single point with band energies (18 atoms, 768 k-points, bands at 222 k-points, spin-polarised): 5.9 min on 16 vCPUs (Intel Xeon).", "r²SCAN single point with density of states (18 atoms, 75 k-points, 600-point k-mesh for the density of states, spin-polarised): 70 s on 16 vCPUs (Intel Xeon).", "r²SCAN+SOC single point with density of states (18 atoms, 75 k-points, 600-point k-mesh for the density of states): 5.3 min on 16 vCPUs (Intel Xeon).", "Together these used 32 vCPU-hours."]}}